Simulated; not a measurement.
{"what": "Modifying a surface, as before an etch: added Br, on bare Al(110)", "coverage": "8 Br atoms in the cell, which is 8.9 per nm², or 1 for each (1×1) cell of the unreconstructed face", "series": "The coverage changes, through 1, 2, 4, 6, 8, 12 and 16 in the cell.", "method": "Plane-wave PAW DFT in our DFT code, with a smooth cutoff centred on 570 eV, a shifted 3×4 mesh, a dipole correction, and Gaussian smearing of 0.2 eV, extrapolated to zero. Slabs and gases were relaxed in r²SCAN+rVV10. RPBE and rev-vdW-DF2 are single points on the r²SCAN+rVV10 structures and lattice, and of those only rev-vdW-DF2 has dispersion. The cell keeps the untreated lattice, so a modified layer can be strained. Energies have no zero-point, thermal or spin–orbit terms, and none is a barrier. Each slab's energy had a search for lower electronic states, spin-polarised ones included. Each gas is the lowest of a few shapes, in each functional's own lowest spin, which needn't be the measured ground state.", "starting_surface": "Al₆₄, over 90.0 Å². The slab was cut from the bulk crystal, with 8 atomic layers. The lowest 3 are held at the bulk's places.", "search": "Basin hopping with short anneals, on the learned potentials PET-MAD-XS and PET-MAD-S (1.6), which have no spin, tried 11,714 structures, with the added atoms on the surface, in its bonds and beneath it. From the lowest, 200 more were tried on another learned potential. The lowest structures at a lower coverage (repeated at other sites) and with other added elements were also tried here, first on a learned potential. The surface's own atoms could move, but none was added or lost. A structure didn't count if a molecule had come off, if two like added atoms had bonded, if one lay among the held atoms, or if it stood over 6 Å above the starting top. DFT calculated 21 of them and relaxed 12, with PET-MAD-S choosing the optimiser's steps. DFT ranked them without spin, apart from the few that had a search for lower states. The lowest in this cell needn't be the real surface's form, nor one that it can reach.", "known_errors": "This kind's check against measurements passed for structures, and missed for energies and levels. In r²SCAN+rVV10, 25 bond lengths of adatoms on metals, Si and Ge were off by a mean 1.3% (0.03 Å), and the commonest site was right in all 30 layers, though for I on Ni(100) the lowest structure was a rebuilt one, and not the measured overlayer. It overbound H, O, Cl and I on metals by a mean 12% of the bond to the free atom (0.41 eV in 14 cases, against a mark of 8%), and by 28% in the four with a halogen. On those 14, rev-vdW-DF2 erred by 12% and RPBE by 5%. They take the lowest calculated coverage, which can be below the measured one. In r²SCAN+rVV10, eight changes of a work function, ionisation energy or electron affinity were off by a mean 38% (0.51 eV, against a mark of 25%), and 11 of 12 measured signs were right. The largest error was 87% (2.6 eV), for O on diamond, where the search found a rebuilt layer that the real surface needn't have. Against nine measured enthalpies of reactions among main-group gases, the bare electronic energies were off by a mean 2% (0.16 eV) in r²SCAN+rVV10, 8% in RPBE, 5% in rev-vdW-DF2 and 2% in HSE06. Against four of tungsten's fluorides, which also lack spin–orbit coupling, r²SCAN+rVV10 overbound by a mean 7% (0.9 eV). Removal energies haven't been checked against measurements, and aren't etch rates. They can jump by several eV between coverages, with how well the hole heals. Of about 1,600 whose remaining atoms another calculation also reached, a fifth were over 10% lower with the rest in its lowest known form. RPBE's removal energies can be far below the others'. In one test each on Si, TiN and HfO₂, relaxing the slabs in RPBE at its own volume raised them by 1, 5 and 19% (up to 0.65 eV), which closed under a fifth of that difference. A second search, twice as hard and from another seed, ended over 0.05 eV a cell above or below the first in 3 of 78 plain overlayers, and in 33 of 76 rebuilt layers. Those 33 differed by a median 3% of the mean reaction energy (0.04 eV), and four by over 10%. On the same structures and one k-point, VASP differed from our DFT code by a mean 0.7% in both 173 reaction energies (0.01 eV) and 100 removal energies (0.03 eV). Lower structures can still have been missed. A rebuilt layer's shift of levels depends on the structure that its search ended in, which all the methods share. In 76 such layers a second search moved it by a mean 22% (0.24 eV) in r²SCAN+rVV10, and by up to 2 eV, with a change of sign. It moved 78 plain overlayers' shifts by a mean 4%, and seven of those by 0.05 to 0.5 eV.", "lowest_structure_in_r²SCAN+rVV10": "Back bonds broken in the cell: 7. Added atoms that lie beneath a neighbour: 2. Atoms other than H, N, O, S and halogens that lie over 1.2 Å from the starting places that they best match: 1 Al (up to 5.4 Å; 1 lifted by over 1.5 Å, and at most 3.9).", "reaction_energies_eV (negative is downhill)": [{"reaction": "1/2 Br₂(g) → Br(surface)", "mean_from_the_starting_surface": {"r²SCAN+rVV10": -2.07, "RPBE": -1.59, "rev-vdW-DF2": -1.89}, "methods_on_its_sign": "they agree", "mean_from_6_to_8_in_the_cell": {"r²SCAN+rVV10": -1.83, "RPBE": -1.48, "rev-vdW-DF2": -1.7}}, {"reaction": "Br(g) → Br(surface)", "mean_from_the_starting_surface": {"r²SCAN+rVV10": -3.24, "RPBE": -2.7, "rev-vdW-DF2": -3.14}, "methods_on_its_sign": "they agree"}, {"reaction": "HBr(g) → Br(surface) + 1/2 H₂(g)", "mean_from_the_starting_surface": {"r²SCAN+rVV10": -1.55, "RPBE": -1.11, "rev-vdW-DF2": -1.45}, "methods_on_its_sign": "they agree"}], "taking_off_an_atom": {"about": "The energy to take one atom of the surface into the gas, alone or with ligands from within 5 Å. PET-MAD-S ranked up to 12 unlike atoms that have enough within that reach, mostly with only their own and the nearest others, and DFT relaxed what the easiest of those left behind. That had no further search, so each value is an upper bound on its reaction's energy in this cell. A lone atom was taken from a modified site. Bonds and moves are net changes, since a like atom can drop into the hole. Only these products were tried.", "from_this_surface": [{"leaves_as": "AlBr₂(g)", "its_unpaired_electrons_in_r²SCAN+rVV10": 1, "energy_eV": {"r²SCAN+rVV10": 2.39, "RPBE": 1.64, "rev-vdW-DF2": 2.21}, "methods_on_the_sign": "they agree", "bonds_cut": {"Al–Br": 2}, "net_bonds_gained_by_the_rest": {"Al–Br": 1}, "its_ligands": "It had 2 of its 2 ligands already.", "atoms_tried": 7, "largest_move_of_the_rest_Å": 0.88}, {"leaves_as": "AlBr(g)", "its_unpaired_electrons_in_r²SCAN+rVV10": 0, "energy_eV": {"r²SCAN+rVV10": 2.44, "RPBE": 1.38, "rev-vdW-DF2": 1.84}, "methods_on_the_sign": "they agree", "bonds_cut": {"Al–Al": 7, "Al–Br": 1}, "its_ligands": "It had 1 of its 1 ligand already.", "atoms_tried": 7, "largest_move_of_the_rest_Å": 4.05}, {"leaves_as": "AlBr₃(g)", "its_unpaired_electrons_in_r²SCAN+rVV10": 0, "energy_eV": {"r²SCAN+rVV10": 1.28, "RPBE": 0.22, "rev-vdW-DF2": 1.19}, "methods_on_the_sign": "they agree", "bonds_cut": {"Al–Br": 2}, "its_ligands": "It had 3 of its 3 ligands already.", "atoms_tried": 7, "largest_move_of_the_rest_Å": 0.22}], "from_the_starting_surface": [{"leaves_as": "Al(g)", "its_unpaired_electrons_in_r²SCAN+rVV10": 1, "energy_eV": {"r²SCAN+rVV10": 3.92, "RPBE": 3.27, "rev-vdW-DF2": 3.48}, "methods_on_the_sign": "they agree", "bonds_cut": {"Al–Al": 7}, "atoms_tried": 3, "largest_move_of_the_rest_Å": 0.09}]}, "the_modified_layer": {"about": "All in r²SCAN+rVV10, as means over each group. For the surface's own atoms, two numbers are the values before and after the modification. Bonds are judged by distance. A back bond joins two of the starting surface's atoms, other than H and terminal groups, and counts as broken once it's 25% longer or another atom has gone into it. ICOHP (more negative for a stronger covalent bond, and not a bond energy) and the bond order ICOBI come from our DFT code's own, still provisional projection, and compare only between bonds of the same elements. Bader's charges are left out where their basins are in doubt. Löwdin's depend on the projection, and show only trends.", "added_atoms": [{"atoms": "4 Br, bonded to 1 Al", "height_over_those_Å": 1.64, "Bader_charge_e": -0.77, "Löwdin_charge_e": -0.21, "Br–Al": {"length_Å": 2.27, "ICOHP_eV": -6.51, "ICOBI": 0.92}}, {"atoms": "2 Br, bonded to 2 Al", "height_over_those_Å": 2.04, "Bader_charge_e": -0.81, "Löwdin_charge_e": -0.06, "Br–Al": {"length_Å": 2.517, "range_Å": [2.39, 2.69], "ICOHP_eV": -3.76, "ICOBI": 0.53}}, {"atoms": "2 Br, bonded to 2 Al, with at least one of those over 0.6 Å above it", "height_over_those_Å": 0.49, "Bader_charge_e": -0.83, "Löwdin_charge_e": -0.07, "Br–Al": {"length_Å": 2.475, "range_Å": [2.39, 2.6], "ICOHP_eV": -4.29, "ICOBI": 0.58}}], "lowest_and_highest_added_atom_over_the_starting_top_Å": [1.97, 5.04], "mean_distance_to_the_nearest_like_added_atom_Å": {"Br": 3.71}, "the_surface's_atoms": [{"atoms": "6 Al, bonded to 1 Br of the added atoms", "rise_Å": -0.03, "Bader_charge_e": [-0.07, 0.43], "change_of_Löwdin_charge_e": 0.14, "back_bonds_an_atom": {"before": 7.0, "kept": 6.7, "broken": 0.3}, "kept_back_bonds": {"to": "Al", "length_Å": [2.788, 2.781], "ICOHP_eV": [-2.19, -2.15], "ICOBI": [0.365, 0.324]}}, {"atoms": "1 Al, bonded to 2 Br of the added atoms", "rise_Å": 0.12, "Bader_charge_e": [-0.07, 0.67], "change_of_Löwdin_charge_e": 0.23, "back_bonds_an_atom": {"before": 7.0, "kept": 7.0}, "kept_back_bonds": {"to": "Al", "length_Å": [2.79, 2.858], "ICOHP_eV": [-2.21, -1.79], "ICOBI": [0.37, 0.269]}}, {"atoms": "1 lifted Al, bonded to 4 Br of the added atoms", "rise_Å": 3.9, "Bader_charge_e": [-0.07, 2.37], "change_of_Löwdin_charge_e": 0.64, "back_bonds_an_atom": {"before": 7.0, "kept": 0.0, "broken": 7.0}}], "broken_back_bonds_in_the_cell": 7}, "levels_eV": {"work_function_before_and_after": {"r²SCAN+rVV10": [4.18, 5.54], "RPBE": [4.03, 5.34], "rev-vdW-DF2": [4.26, 5.58]}, "its_change": {"r²SCAN+rVV10": 1.36, "RPBE": 1.32, "rev-vdW-DF2": 1.32}}, "other_structures": {"others_that_r²SCAN+rVV10_relaxed_to_within_0.01_to_0.2_eV_a_cell": 5, "some_with_other_sites_or_bonds (which needn't be the next lowest)": [{"r²SCAN+rVV10_energy_above_this_one_eV_a_cell": 0.12, "added_atoms": "4 Br bonded to 1 Al; 3 Br bonded to 2 Al; 1 Br bonded to 1 Al, with at least one of those over 0.6 Å above it. Broken bonds of the surface's own: 13. New ones: 1."}, {"r²SCAN+rVV10_energy_above_this_one_eV_a_cell": 1.72, "added_atoms": "4 Br bonded to 1 Al; 4 Br bonded to 2 Al. Broken bonds of the surface's own: 0."}]}, "structure": {"about": "Relaxed in r²SCAN+rVV10, in Cartesian Å, and without its 40 deepest atoms.", "cell": [[11.281, 0.0, 0.0], [0.0, 7.977, 0.0], [0.0, 0.0, 29.0]], "added": ["Br 6.43 5.91 16.85", "Br 6.36 2.05 16.82", "Br 8.59 3.97 14.42", "Br 11.13 0.01 14.17", "Br 4.79 4.03 14.06", "Br 3.79 0.03 13.92", "Br 7.34 7.96 13.83", "Br 1.04 4.00 13.79"], "others": ["Al 6.57 3.99 15.71", "Al 5.60 0.00 11.93", "Al 0.01 0.00 11.88", "Al 8.42 3.99 11.82", "Al 11.22 3.99 11.79", "Al 2.77 0.00 11.76", "Al 5.66 3.99 11.74", "Al 8.50 0.00 11.73", "Al 9.86 5.98 10.51", "Al 9.86 2.00 10.51", "Al 4.23 5.99 10.48", "Al 4.23 1.99 10.48", "Al 1.42 6.01 10.47", "Al 1.41 1.97 10.47", "Al 7.04 1.98 10.47", "Al 7.04 6.00 10.46", "Al 2.81 3.99 9.13", "Al 11.27 7.98 9.02", "Al 0.03 3.99 9.02", "Al 8.47 3.99 9.01", "Al 5.63 0.00 9.00", "Al 5.63 3.99 8.98", "Al 8.45 0.00 8.95", "Al 2.83 0.00 8.94"]}, "run_times": ["r²SCAN+rVV10 relaxation of the starting surface in our DFT code, with other functionals' single points (64 atoms): 290 s on 16 vCPUs (AMD EPYC).", "r²SCAN+rVV10 relaxations of a gas in our DFT code, with other functionals' single points, 8 runs (1 to 4 atoms): 29 to 1,477 s each on 8 vCPUs (AMD EPYC, AMD EPYC 9755, Intel Xeon).", "relaxations with the treatment undone, on the learned potential PET-MAD-S (1.6): 28 s on 32 vCPUs (AMD EPYC 9755).", "r²SCAN+rVV10 relaxations of the surfaces that products leave behind, in our DFT code, with other functionals' single points, 2 runs (63 to 70 atoms): 539 to 2,033 s each on 32 vCPUs (AMD EPYC, Intel Xeon).", "basin hopping on the learned potentials PET-MAD-XS and PET-MAD-S (1.6), 2 runs (72 atoms): 933 to 1,596 s each on 16 vCPUs (AMD EPYC, Intel Xeon).", "random changes to structures, with no calculation: 7 s on 4 vCPUs (Intel Xeon).", "relaxations with a learned potential, and not DFT, 3 runs (72 atoms): 1 to 35 s each on one shared H100.", "r²SCAN+rVV10 relaxations of a coverage's candidates in our DFT code, with other functionals' single points, 2 runs (72 atoms): 390 to 1,413 s each on 32 vCPUs (AMD EPYC 9755, Intel Xeon).", "a look for atoms to remove, on the learned potential PET-MAD-S (1.6): 71 s on 32 vCPUs (AMD EPYC 9755)."]}